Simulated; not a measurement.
{"material": "amorphous Zr₅₁Si₂₉N₂₀", "nominal_atomic_percent": {"N": 20.0, "Si": 29.0, "Zr": 51.0}, "how_its_cells_were_made": "The learned potential PET-MAD-S 1.6 cooled 6 melts of about 100 atoms (starting temperature 3200 to 3800 K) at 70 to 83 K/ps, with its pressure corrected to DFT's, to 45% of their starting temperature, and then to 300 K in a few ps. VASP, in r²SCAN at one k-point, without spin, then relaxed each glass's atoms and volume at 0 K. Springs keep nitrogen atoms from pairing while a cell is hot, so a real melt might lose that nitrogen as gas. So fast a quench leaves more disorder than a real glass has, and the composition may really crystallise or unmix. A quench can leave far fewer Si–N bonds than a sputtered film has.", "cell": "Number 1 of 6. One cell's values scatter about the glass's.", "atoms_in_the_cell": {"N": 20, "Si": 29, "Zr": 51}, "structure": {"method": "A learned potential's quench, relaxed in r²SCAN by VASP.", "cubic_cell_side_angstrom": 11.869, "positions_angstrom": {"N": [[1.51, 8.11, 10.08], [6.91, 1.11, 10.34], [6.66, 9.37, 11.86], [1.22, 11.23, 9.65], [0.35, 11.36, 0.41], [4.04, 9.86, 10.48], [9.68, 4.68, 8.53], [2.08, 10.84, 6.94], [11.79, 8.61, 0.75], [0.39, 5.16, 9.94], [7.98, 7.35, 2.24], [5.83, 6.87, 10.31], [9.03, 1.8, 7.94], [10.9, 2.9, 10.62], [0.16, 0.79, 4.38], [9.34, 9.79, 3.04], [6.44, 4.33, 8.06], [0.09, 1.37, 7.91], [1.49, 9.67, 4.1], [9.11, 1.02, 0.23]], "Si": [[11.77, 8.22, 8.26], [11.36, 7.15, 4.46], [3.17, 11.64, 2.29], [3.74, 1.51, 5.92], [7.13, 9.62, 6.76], [2.81, 5.43, 0.6], [3.43, 4.46, 10.29], [6.51, 1.35, 5.77], [7.79, 4.19, 11.51], [11.16, 5.24, 1.61], [5.37, 10.83, 3.3], [4.04, 4.34, 3.7], [5.07, 1.27, 7.76], [3.94, 8.09, 7.32], [10.34, 1.26, 3.59], [0.79, 3.51, 2.38], [6.1, 8.93, 4.71], [3.15, 2.11, 10.46], [2.68, 4.01, 7.4], [3.32, 7.5, 1.57], [9.83, 11.23, 9.62], [5.99, 3.85, 2.44], [0.84, 5.36, 6.04], [4.96, 0.44, 1.0], [9.79, 7.68, 10.79], [10.73, 8.73, 6.22], [8.03, 5.3, 5.02], [7.38, 7.2, 7.04], [9.41, 10.68, 6.39]], "Zr": [[8.3, 3.6, 7.19], [7.78, 11.04, 11.2], [11.13, 10.4, 4.19], [8.65, 8.04, 4.59], [5.43, 5.3, 0.09], [7.73, 5.76, 9.29], [4.64, 9.67, 0.72], [2.18, 1.02, 8.12], [4.93, 1.57, 3.64], [10.23, 7.82, 1.91], [9.98, 11.34, 1.46], [7.15, 1.85, 0.91], [11.62, 3.62, 8.44], [9.16, 8.91, 8.51], [7.4, 9.46, 2.13], [10.19, 2.68, 1.11], [0.71, 0.88, 2.14], [7.45, 7.41, 0.02], [5.95, 6.62, 3.2], [5.91, 8.88, 9.36], [10.4, 1.3, 6.38], [7.58, 0.13, 8.02], [3.47, 6.06, 5.65], [11.8, 10.89, 7.73], [0.68, 6.85, 11.62], [5.37, 3.76, 6.18], [5.04, 0.04, 10.08], [1.66, 5.97, 3.18], [1.5, 8.61, 6.0], [1.01, 3.64, 11.47], [4.71, 10.78, 6.36], [2.43, 11.61, 11.49], [8.38, 5.17, 2.15], [11.76, 9.69, 10.78], [1.99, 11.61, 4.91], [10.24, 5.05, 10.77], [3.59, 7.53, 10.72], [10.13, 6.21, 7.01], [11.73, 0.88, 10.57], [1.3, 9.66, 1.89], [10.65, 4.31, 4.31], [7.89, 11.39, 4.34], [2.53, 9.72, 8.88], [1.62, 6.29, 8.6], [8.92, 2.07, 10.08], [1.89, 3.06, 4.8], [8.04, 2.68, 3.99], [3.6, 8.82, 3.83], [3.42, 2.83, 1.36], [5.86, 3.0, 9.73], [4.88, 5.84, 8.49]]}}, "density": {"method": "The volume that VASP's r²SCAN gave after the learned potential's quench.", "known_error": "Against 31 measured amorphous metals it was 3% high on average, and its root-mean-square error in a change was 9%.", "g_per_cm3": 5.71}, "resistivity": {"method": "Calculated by the Kubo–Greenwood formula, in r²SCAN without spin, by our plane-wave PAW DFT code, at 500 eV on a shifted 3×3×3 mesh. The formula's delta function is broadened to a half-width of 0.1 eV at 1/e of its height. The conductivity is averaged over the axes. The structure is VASP's relaxed one, with no thermal motion, so the temperature enters only by the Fermi function. Spin–orbit coupling, localisation beyond the cell, and a real sample's impurities, voids and surfaces are left out.", "known_error": "It narrowly missed our bar on 93 measured amorphous metals with under 40% of Mn, Fe and Co. It was about 10% low on average, and the root-mean-square error of the logarithm was 26% (32% among films), against 53% for one constant. By a split made afterwards, the 71 that are based on transition metals give 21% against 28%, with 83% of clearly different pairs in the right order, where our bar is 85%. All ten that measure over 300 µΩ cm came out at 0.4 to 0.7 of that. Only one of the 93 held nitrogen, and none was a boride or phosphide of an early transition metal.", "cautions": ["Some of these results are doubtful; see the notes after them."], "at_300_k_microohm_cm": 265.0, "at_other_broadenings_microohm_cm": {"0.05 eV": 309.0, "0.2 eV": 255.0, "0.4 eV": 231.0}, "notes_on_the_results": {"cautions": ["In this cell, the program found no broadening at which the conductivity is level at 300 K.", "The ten checked alloys that were calculated at over 200 µΩ cm came out at 0.5 to 1.4 of their measured values, and mostly too low."]}}, "density_of_states": {"method": "Our sums over the same levels, in r²SCAN without spin, by our plane-wave PAW DFT code, each broadened by exp(−x²/s²) with s = 0.15 eV, and counting both spins.", "known_error": "It wasn't checked against measurements. A measured Sommerfeld coefficient is larger than the bare one, by the electrons' coupling to vibrations and spins.", "at_the_fermi_level_per_ev_and_atom": 0.4}, "run_times": ["r²SCAN ground state and Kubo–Greenwood sums in our DFT code (100 atoms): 149 s on 16 vCPUs (AMD EPYC)."]}